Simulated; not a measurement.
{"formula": "Mg4ZnGa", "space_group": "R-3m", "property": "electric field gradients and quadrupole couplings", "method": {"name": "r²SCAN", "program": "dft", "known_error": "In our tests on 74 crystals, 83 quadrupole couplings of various elements lay typically 10% from the measured ones, and within 25% four times in five, though small ones can be far off."}, "notes": ["The gradients are for atoms at rest. Vzz is the tensor's principal value of largest size. A coupling is the size of eQVzz/h, for the isotope's tabulated quadrupole moment Q (Stone, IAEA, INDC(NDS)-0833, 2021). A site's number counts its element's sites in the structure's order."], "caution": "Some of these results are doubtful; see the notes after them.", "structure": {"cell": {"a": 4.542, "c": 22.373}, "sites": [["Mg", "6c", 0, 0, 0.1252], ["Mg", "6c", 0, 0, 0.3755], ["Zn", "3a", 0, 0, 0], ["Ga", "3b", 0, 0, 0.5]], "relaxed_in": "r²SCAN", "starting_structure": "a calculated one from the Alexandria database"}, "values": {"sites": {"Mg1": {"Vzz_1e21_V_per_m2": 0.26, "asymmetry": 0.0, "isotope": "25Mg", "quadrupole_coupling_size_MHz": 1.24, "highest_NQR_line_MHz": 0.371}, "Mg2": {"Vzz_1e21_V_per_m2": -0.27, "asymmetry": 0.0, "isotope": "25Mg", "quadrupole_coupling_size_MHz": 1.28, "highest_NQR_line_MHz": 0.385}, "Zn": {"Vzz_1e21_V_per_m2": -0.96, "asymmetry": 0.0, "isotope": "67Zn", "quadrupole_coupling_size_MHz": 2.82, "highest_NQR_line_MHz": 0.847}, "Ga": {"Vzz_1e21_V_per_m2": 1.79, "asymmetry": 0.0, "Vzz_axis": "along c (towards a neighbouring Mg)", "isotope": "69Ga", "quadrupole_coupling_size_MHz": 7.4, "highest_NQR_line_MHz": 3.7}}}, "ground_state": {"method": "r²SCAN", "program": "dft", "energy_above_hull_meV_per_atom": 99, "magnetic_order": "none"}, "notes_on_the_results": {"notes": ["By Löwdin's projections, Ga's p orbital along the axis of Vzz holds 1.29 electrons, and the two across it 1.32 each on average. These counts move charge from anions to cations, so they compare only between sites with like neighbours, and to about 0.03 electron. In our tests an imbalance of under 0.2 electron followed the gradient poorly.", "At Mg1, Mg2 and Zn, a coarser mesh of k-points may change the gradient by up to a quarter, or by 0.04 × 10²¹ V/m² where it is small."]}, "run_times": {"this_property": ["r²SCAN single point with electric field gradients (6 atoms, 2,916 k-points): 6 s on 16 vCPUs (Intel Xeon).", "r²SCAN single point with electric field gradients (6 atoms, 1,372 k-points): 18 s on 4 vCPUs (Intel Xeon).", "r²SCAN single point (6 atoms, 864 k-points): 19 s on 4 vCPUs (Intel Xeon).", "Together these used 4.1 vCPU-minutes."]}}